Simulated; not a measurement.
{"formula": "Ba7Zr(BO3)6", "space_group": "R-3", "property": "point defect", "of": {"defect": "Zr vacancy"}, "method": {"name": "r²SCAN supercell at one k-point, searched from several starting structures in PBEsol, corrected for its size, and set against HSE06's band edges", "program": "VASP 6.6.1, with our DFT code for the band edges and the permittivity, and pydefect 0.10.1 for the correction"}, "notes": ["Charges from +2 to −4 were calculated, in a supercell of 64 atoms whose images lie 10.0 Å apart. There, at one mean-value k-point, away from Γ, VASP relaxed 49 defect structures with PBEsol, and then, with r²SCAN, the best at each charge that the defect held. A relaxation stops, often at its first step in the second functional, once it is predicted to gain under 4 meV more in the first or 8 meV in the second, and that gain is counted. One that runs out of steps may have up to 50 meV left. The size correction (after Kumagai and Oba) uses a static permittivity of 12.1 to 12.5 by axis.", "Only the nearest neighbours are listed, so longer bonds may be left out.", "The remaining notes are on the crystal's structure and ground state.", "The gap in r²SCAN is typically 20 to 30% too narrow, by our tests."], "caution": "Some of these results are doubtful; see the notes after them.", "values": {"stable_charges": null, "transition_levels": null, "formation_energy_with_fermi_level_at_valence_band_top_eV": null, "formation_energy_with_fermi_level_in_mid_gap_eV": null}, "structure": {"cell": {"a": 13.146, "c": 9.697}, "sites": [["Ba", "3a", 0, 0, 0], ["Ba", "18f", 0.0396, 0.4667, 0.309], ["Zr", "3b", 0, 0, 0.5], ["B", "18f", 0.0583, 0.1952, 0.248], ["O", "18f", -0.0032, 0.7459, 0.7961], ["O", "18f", 0.0382, 0.1495, 0.3839], ["O", "18f", 0.0443, 0.8656, 0.1677]], "relaxed_in": "r²SCAN", "starting_structure": "a guess, made by putting other elements into another crystal's structure, and relaxing or resizing it with learned potentials"}, "ground_state": {"method": "r²SCAN", "program": "our DFT code", "energy_above_hull_meV_per_atom": 0, "magnetic_order": "none"}, "notes_on_the_results": {"notes": ["The band edges are HSE06's, by our DFT code, 5.7 eV apart. Aligned by the mean electrostatic potential, HSE06's valence-band top lies 0.82 eV below r²SCAN's, and its conduction-band bottom 0.39 eV above r²SCAN's, whose gap is 4.53 eV with the supercell's settings. Unless it is said below, a deep level stays put while those edges move, so its depth changes by that edge's shift.", "The defect's levels aren't settled, since at a charge of +1 a run didn't finish or didn't settle.", "The study goes on without counting those runs of the defect, so none of the numbers below is settled. As the Fermi level rises through the gap, the defect's charge goes from +1 to 0, then −3, then −4. (+1/0) lies 0.13 eV above the valence-band top and 5.61 eV below the conduction-band bottom. (0/−3) isn't settled: at a charge of −1, its hole might trap itself in so polar a crystal, and no distortion that would trap it was calculated. The charge of 0 may not be stable at all, since the state at a charge of −1 may lie lower. (−3/−4) lies 2.61 eV above the valence-band top and 3.13 eV below the conduction-band bottom: its hole traps itself on a pair of O that were 2.38 Å apart. That comes from the closed shell's own orbital, counted from the band edge, which avoids the self-interaction that spreads such a carrier. This level moves with that edge, so HSE06's shift is no part of its depth.", "At a charge of −4, its 6 nearest O (at first 2.10 Å away) move about 0.65 Å outwards. At a charge of 0, one O atom nearby moves 1.7 Å, and then has 2 O at 1.45 Å, while one other O atom moves 1.2 Å towards the site. At a charge of +1, with one unpaired electron and 68% of the atoms' spin on two O, one O atom nearby moves 1.9 Å, into the empty site, and then has 1 O at 1.27 Å, while one other O atom moves 1.2 Å towards the site. At a charge of −3 the defect has the trapped hole. It is shared by two O, which close from 2.38 to 2.20 Å and hold 47% and 42% of its orbital.", "Formation energy, not settled: −0.26 eV with the Fermi level in mid-gap (5.41 eV at the valence-band top and −11.74 eV at the conduction-band bottom), under the conditions of growth that favour the defect most, with a chemical potential, counted from the element at 0 K, of −9.85 eV for Zr, in equilibrium with O₂ gas at 1000 K and 1 bar, solid Ba₃(BO₃)₂ from our own calculations and solid BaB₂O₄ from the Materials Project. Under the conditions that favour it least, it costs 7.32 eV more. Where the energy is below zero, the defect would form until it had moved the Fermi level.", "At a charge of −3 the defect can capture an electron from the conduction-band bottom, which frees 3.13 eV. Its luminescence isn't settled, since its levels aren't, so these numbers are only for information. The atoms then move, by 5.2 amu^½ Å in mass-weighted distance, and give 1.26 eV to phonons, so the emission peaks at 1.87 eV. Of that relaxation, 0.41 eV is the correction for the cell's size, mostly for the ions' polarisation beyond it. The motion and its forces are only those within the cell. By the forces that set off that motion, the phonons' mean energy is 74 meV, and so the Huang–Rhys factor is 17. That makes the band 0.72 eV wide at half its height in the cold, and 0.76 eV at 300 K. The two states' parabolas cross 0.70 eV up, which is the classical barrier to capture without light. Any error in HSE06's gap passes into these energies.", "At a charge of +2 and +1 at least one starting structure didn't settle, or rearranged the whole cell, and is left out. At a charge of −2 or above, the vacancy's holes can bond the anions around it in many ways. So further starting structures brought those anions together, or moved one towards the empty site. The most promising new structures, if any, were also relaxed in r²SCAN, and count where it finds them clearly lower. A still lower one isn't ruled out. (+1/0) lies inside r²SCAN's own valence band, and is in the gap only if it really stays put while that edge moves to HSE06's.", "These further numbers aren't settled. A state at a charge of −1 isn't counted, since this method can't put a further, loosely held hole on the same footing as the trapped first one. If it is counted, then by r²SCAN's own states, at +2, +1, 0, −1, −2, −3 and −4, without the trapped one, the metastable (−1/−2) lies 0.77 eV above the valence-band top, and (0/−2) lies 1.09 eV above the valence-band top."], "on_the_method": {"known_error": "This sort of defect wasn't checked systematically, but donors' levels deeper than 0.1 eV were 0.4 eV from measured ones on average, and anion vacancies' 0.6 eV; formation energies were 0.5 eV off for Schottky and Frenkel pairs, nearly all in halides, and a like calculation of neutral oxygen vacancies was 0.8 eV off."}}, "run_times": {"this_property": ["Our DFT code, r²SCAN single point (32 atoms, 3×3×3 k-mesh): 19 s on 4 vCPUs (Intel Xeon).", "Our DFT code, HSE06 single point with band energies (32 atoms, 3×3×3 k-mesh, bands at 1 k-point): 2.6 min on 16 vCPUs (AMD EPYC).", "Our DFT code, r²SCAN single point with band energies (32 atoms, 54 k-points, bands at 4 k-points): 10 s on 16 vCPUs (AMD EPYC).", "Our DFT code, r²SCAN DFPT Γ-point phonons, permittivity and Born charges with their ground state (32 atoms, 3×3×3 k-mesh, further k-points of its own for the field's response): 58 s on 16 vCPUs (AMD EPYC).", "pydefect, finite-size charge corrections, 53 runs: 2 to 5 s each on 4 vCPUs, summing to 2.6 min.", "Its runs, timed or not, include those on the perfect crystal, and any on an element, but not those behind its hull of competing phases."]}}